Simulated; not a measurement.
{"formula": "LaPdAuSn2", "space_group": "P2_1/m", "property": "Bader charges", "method": {"name": "r²SCAN, with Bader's analysis of the density", "program": "our DFT code", "known_error": "In our tests on over 100 crystals, our DFT code's and VASP's mean charges of an element differed by 0.01 e in the median, and by about 0.3 e at most, in perchlorates, where our DFT code's match a calculation with all the electrons."}, "notes": ["A Bader charge is not an oxidation state: in a salt it's usually smaller, and in an alloy it also counts how the atoms share the space.", "Our own script averages the atoms' charges, and gives any maximum of the density on a bond between two like atoms of a non-metal or metalloid to those atoms.", "Electrons between the atoms, as in an electride, count as an atom's unless the density has a maximum there.", "The values leave out spin–orbit coupling."], "structure": {"cell": {"a": 4.662, "b": 4.652, "c": 10.811, "beta": 90.6}, "sites": [["La", "2e", 0.2418, 0.25, 0.2464], ["Pd", "2e", 0.2505, 0.25, 0.6219], ["Au", "2e", 0.7748, 0.25, 0.0004], ["Sn", "2e", 0.2724, 0.25, 0.8615], ["Sn", "2e", 0.7483, 0.25, 0.5002]], "relaxed_in": "r²SCAN", "starting_structure": "a calculated one from the Open Quantum Materials Database"}, "values": {"mean_charges_e": {"La": 1.59, "Pd": -1.04, "Au": -0.92, "Sn": 0.18}, "mean_basin_volumes_Å3": {"La": 23.9, "Pd": 23.1, "Au": 25.0, "Sn": 22.6}}, "ground_state": {"method": "r²SCAN", "program": "our DFT code", "energy_above_hull_meV_per_atom": 0, "magnetic_order": "none"}, "run_times": {"this_property": ["Our DFT code, r²SCAN single point with Bader charges (10 atoms, 384 k-points): 14 s on 16 vCPUs (AMD EPYC)."]}}